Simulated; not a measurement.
{"formula": "Li2C2O4", "space_group": "P2_1/c", "property": "Seebeck coefficient against doping and temperature", "of": {"carriers": "electrons"}, "method": {"name": "Boltzmann equation at a constant relaxation time, on r²SCAN's bands with spin–orbit coupling", "program": "The DFT code and BoltzTraP2 26.3.1", "known_error": "In our only tests with gaps over 1 eV in r²SCAN, on three oxides and TiCoSb, whose gaps reach 2.2 eV, it fell short of all 14 measured coefficients, typically by a third. Our checks add no k-points between the lines that a note describes, so a value can occasionally be off by several times what they show, above all where many bands cross near an edge, as in a supercell."}, "notes": ["Each mass is that of one parabolic band with as many electrons and the same conductivity or Seebeck coefficient.", "While one sign of carrier conducts, the coefficient depends on how the relaxation time changes with energy, and not on its length. The second set of values has scattering in proportion to the density of states, which in doped crystals missed measurements by more, nearly always falling short, and sometimes had the wrong sign.", "Doping only moves the Fermi level in the static crystal's bands, which is crude at 10²¹ per cm³. Phonon drag and polarons are left out, and whether the crystal can be so doped or so heated isn't calculated.", "The remaining notes are on the crystal's structure and ground state.", "The gap in r²SCAN is typically 20 to 30% too narrow, by our tests."], "caution": "Some of these results are doubtful; see the notes after them.", "values": {"net_doping_per_cm3": [1e+18, 1e+19, 1e+20, 1e+21], "seebeck_coefficient_microvolt_per_K": {"300 K": [-715, -516, -318, -125], "600 K": [-776, -578, -379, -183], "900 K": [-812, -614, -415, -218]}, "seebeck_coefficient_with_scattering_by_density_of_states_microvolt_per_K": {"300 K": [-704, -505, -307, -111], "600 K": [-757, -558, -360, -161], "900 K": [-790, -592, -394, -196]}, "seebeck_coefficient_by_axis_microvolt_per_K": {"best conducting": {"300 K": [-717, -518, -320, -127], "600 K": [-780, -581, -383, -186], "900 K": [-811, -613, -414, -216]}, "second": {"300 K": [-711, -513, -314, -120], "600 K": [-768, -570, -372, -174], "900 K": [-808, -610, -411, -215]}, "third": {"300 K": [-722, -524, -327, -149], "600 K": [-827, -629, -431, -242], "900 K": [-892, -694, -496, -302]}}, "conductivity_over_relaxation_time_1e18_per_ohm_m_s": {"300 K": [0.0078, 0.078, 0.78, 7.4], "600 K": [0.0069, 0.069, 0.69, 6.6], "900 K": [0.0061, 0.061, 0.61, 5.8]}, "conductivity_over_relaxation_time_by_axis_1e18_per_ohm_m_s": {"best conducting": {"300 K": [0.014, 0.14, 1.4, 13], "600 K": [0.012, 0.12, 1.2, 12], "900 K": [0.011, 0.11, 1.1, 11]}, "second": {"300 K": [0.0094, 0.094, 0.94, 8.8], "600 K": [0.008, 0.08, 0.79, 7.4], "900 K": [0.0068, 0.068, 0.68, 6.4]}, "third": {"300 K": [0.00032, 0.0032, 0.032, 0.31], "600 K": [0.00035, 0.0035, 0.036, 0.37], "900 K": [0.00042, 0.0042, 0.043, 0.45]}}, "fermi_level_above_the_conduction_band_bottom_eV": {"300 K": [-0.16, -0.1, -0.04, 0.04], "600 K": [-0.36, -0.25, -0.12, 0.01], "900 K": [-0.58, -0.41, -0.23, -0.03]}, "conductivity_mass_in_electron_masses": {"300 K": [3.6, 3.6, 3.6, 3.8], "600 K": [4.1, 4.1, 4.1, 4.3], "900 K": [4.6, 4.6, 4.7, 4.9]}, "seebeck_mass_in_electron_masses": {"300 K": [5.5, 5.5, 5.5, 4.7], "600 K": [4.5, 4.5, 4.4, 4.1], "900 K": [3.9, 3.9, 3.9, 3.7]}, "highest_power_factor_over_relaxation_time_1e10_W_per_m_K2_s": {"300 K": 13, "600 K": 22, "900 K": 28}, "doping_at_that_power_factor_per_cm3": {"300 K": 6e+20, "600 K": 1e+21, "900 K": 1e+21}, "seebeck_coefficient_at_that_power_factor_microvolt_per_K": {"300 K": -171, "600 K": -183, "900 K": -218}, "gap_of_these_bands_eV": 4.01}, "structure": {"cell": {"a": 3.327, "b": 5.145, "c": 9.304, "beta": 104.84}, "sites": [["Li", "4e", 0.1396, 0.0226, 0.2097], ["C", "4e", 0.4037, 0.1343, 0.5096], ["O", "4e", 0.1514, 0.2252, 0.3976], ["O", "4e", 0.5126, 0.2354, 0.6368]], "relaxed_in": "r²SCAN", "starting_structure": "a calculated one from the Materials Project"}, "ground_state": {"method": "r²SCAN", "program": "dft", "energy_above_hull_meV_per_atom": 59, "magnetic_order": "none"}, "notes_on_the_results": {"notes": ["The bands have a gap of 4.01 eV, against a gap of 4.01 eV without spin–orbit coupling.", "Within 0.3 eV of their bottom, the conduction bands have minima at the zone-boundary point k = (0, 0.5, 0) (one valley, shared by 2 bands). Here k is in the reciprocal axes of the conventional cell. Valleys with a barrier of under 15 meV between them count as one. Where two bands cross, the interpolation can make the crossing look like a valley.", "The sums count the calculated bands' states within 1.2 eV of the band edges, with BoltzTraP2's limit on the Fermi function's argument (fd._FD_XMAX) set to 60. For the second set, our script finds the mean squared velocity at each energy in bins of 0.005 meV, on up to eight randomly shifted k-meshes.", "BoltzTraP2 interpolated the bands from 1,618 k-points that symmetry leaves distinct, and misses further points near the edges by about 1 meV. The crystal's lattice planes lie up to 9.0 Å apart, so each k-point near a band edge was put on a line of 16 across the zone, at right angles to those planes. As a check, the sums were repeated with lines of half as many, and with a Fourier series that is smoother from one line to the next, each time with other random shifts. That changes the given tables of Seebeck coefficients and conductivities by 3% or less, with a coefficient's size taken as at least 86 μV/K and at most 500.", "The values without an axis are for grains of all orientations side by side. In so low a symmetry the axes are the conductivity's principal ones, which are found anew at each doping and temperature. It can conduct under 5% as well along the third as it does at best, so the coefficient there is of little use.", "The highest power factor is sought among the dopings of 10¹⁷ to 10²¹ per cm³ that give the coefficient the carriers' own sign, and leave the Fermi level within 0.5 eV of the gap. At 600 and 900 K it is still rising at one of those limits."]}, "run_times": {"this_property": ["r²SCAN+SOC single point with band energies, 3 runs (16 atoms, 60 k-points): from 10 s (bands at 78 k-points) to 27 s (bands at 148 k-points) on 16 vCPUs, summing to 58 s.", "r²SCAN+SOC single point with band energies, 5 runs (16 atoms, 60 k-points): from 19 s (bands at 243 k-points) to 81 s (bands at 244 k-points) on 16 vCPUs (Intel Xeon), summing to 3.8 min.", "BoltzTraP2, band interpolation and Boltzmann transport, 3 runs (16 atoms, 10 bands): from 33 s (818 irreducible k-points) to 54 s (1,618 irreducible k-points) on 4 vCPUs (AMD EPYC), summing to 2.2 min.", "BoltzTraP2, band interpolation and search for valleys (16 atoms, 10 bands, 406 irreducible k-points): 4 s on 4 vCPUs (AMD EPYC).", "Together these used 85 vCPU-minutes."]}}